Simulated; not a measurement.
{"step": "Co(tmeda)Cl2* → Co(CH3N(CH2)CH2CH2N(CH3)CH3)Cl2* + H*", "covered_by": "CH3*, 8 in the cell, or 5.4 a nm²", "abbreviations": {"tmeda": "tetramethylethylenediamine, C6H16N2"}, "face": "CoSi₂(111)", "about": "Part of a network of reactions for the thermal atomic layer deposition of CoSi2 on itself. The slab was cut from the crystal at rev-vdW-DF2's lattice (a = 5.349 Å), and is 10.7 Å thick, with its lowest 50% of atoms held and Si outermost. In rev-vdW-DF2 it had the lowest surface energy of 18 endings of 9 low-index faces that aren't polar, each in its smallest cell, at chemical potentials midway between those of the film's equilibria with its two neighbouring solids. In rev-vdW-DF2's tests of this slab with Cl, CO and an adatom, a finer k-mesh than the energies' moved an energy of adsorption by up to 0.02 eV (1.6%), a wider cell (where the site was the same) by 0.01 eV (1.2%), and more held layers by 0.09 eV (7.5%), where the percentages are of those energies' mean size.", "method": "Plane-wave PAW DFT in our DFT code. rev-vdW-DF2 made the structures and vibrations, from starts that learned potentials proposed, and r²SCAN+rVV10, optB88-vdW and RPBE are single points on those structures. optB88-vdW is close kin to rev-vdW-DF2, so their agreement shows little. RPBE has no dispersion, so it binds large fragments too weakly, to the slab and to each other. A star marks what is adsorbed. Energies are electronic, with no zero-point energy unless they say so. PET-MAD ran with D3 dispersion. The slab is Co48Si96, with its lowest 72 atoms held, in a cell of 1.49 nm² by 30 Å, with a dipole correction. Its k-mesh is 2×2 shifted for structures and 3×3 shifted for energies, which are extrapolated from a Gaussian smearing of 0.2 eV. Each energy had a search for lower electronic states. rev-vdW-DF2's also tested for a magnet, and the other methods have spin only where it found one. In a bond or a structure the slab's atoms are marked (s) and the layer's (l), and z is from the slab's highest atom under the layer alone. Atoms count as bonded within 1.22 times the sum of their covalent radii plus 0.1 Å, and hollows of different stacking aren't told apart. Wavenumbers are with the slab held still, so by the reduced mass the stretch of a bond to one of its atoms is too low, by up to about half where that atom is much the lighter. The layer is held still too, so the stretch of a heavy atom's bond to one of its light atoms can be several times too low. The layer's copies are spectators, and whatever the equation names is added to them. Every structure has that same count, which stay whole on the slab but are arranged anew, and its energy is taken against the layer alone, as its own search arranged it, which needn't be the lowest way. What is added can squeeze the spectators into the rest of a small cell, which can cost more than on a wide face at this coverage. Only a metal atom that is added, bare or in a complex, may bond to spectators, and not if one of its ligands is their like. Any other bond to one counts as another species, and so as another step. Whether such a layer would form, or last at a process's temperature, isn't tested here. Each reactant and product is at its lowest found, in a cell of its own with the whole layer. But Co(tmeda)Cl2* was sought by landing the free molecule, so a lower form may lie behind a barrier. A path may pass through such a form, and the values still count from the given one.", "the_layer_alone_in_rev-vdW-DF2": {"copies_by_their_bonds": {"C to 1 Si": 8}, "it_rebuilds_the_face": "It moves atoms of the slab by up to about 0.9 Å."}, "search": "The learned potential PET-MAD began 18 scans and 40 guesses with the bonds half made, tried tops in 96 further arrangements of the spectators, and refined the lowest. A further search put DFT's top on the clean face among the spectators. DFT tried only the lowest few paths, and a lower one may exist. Moves between sites, of the spectators too, are taken to be faster than the step.", "known_errors": ["Against 15 barriers of small molecules on Ru, Rh, Ir and NiAl, derived from measurements (three are those of functionals that match molecular beams, one of them RPBE), the mean absolute error was 0.41 eV (46% of the mean size) in rev-vdW-DF2, 0.50 (55%) in r²SCAN+rVV10, 0.35 (39%) in optB88-vdW and 0.16 (18%) in RPBE. On average rev-vdW-DF2 put the 7 from the gas 0.56 eV (77%) too low, the 5 splittings on the surface 0.29 eV (31%) too low and the 3 recombinations 0.28 eV (22%) too high. In rev-vdW-DF2, 29 differences between them of over 0.2 eV (0.87 on average) were 58% off, and 86% had the right sign. So rev-vdW-DF2 missed our pass mark (0.2 eV and 25%, with differences under 50% off and 85% right in sign). RPBE met it. Trends between faces are barely tested. No measured case had a halogen, a precursor or a large ligand, or was on Mo or a silicide.", "In all 26 whole reactions that were checked against tabulated enthalpies (of metal halides, carbonyls and RuO₄), all four methods put the way from the gaseous precursor to the film too far uphill, by a mean 1.6 to 1.9 eV a molecule (47% to 57% of the mean size). Their spread doesn't show this error, and how it's shared among the steps is unknown.", "That check is of clean faces. Among spectators only two values were checked, water's binding among O on Ru and CO's barrier to burning among O on Rh (with 0.44 of a layer, against the measured 0.5), and the mean absolute error was 0.18 eV (20% of the mean size) in rev-vdW-DF2, 0.33 (37%) in r²SCAN+rVV10, 0.18 (21%) in optB88-vdW and 0.27 (30%) in RPBE. These are too few for a pass.", "A lower arrangement may exist. A fragment that is no step's reactant has seldom had such a start.", "Of 161 random states and tops on covered faces, a search twice as long from another seed found one lower by over 0.1 eV for 29 (18%), by 1.12 eV at most, and only a higher one for 25. It found one for 1 of the 2 that had none.", "In 14 random cases with no spin in the narrower cells, VASP's r²SCAN+rVV10 gave the saddles' heights over their two ends within 0.008 eV of this program's on average (1.0% of their mean size), and 0.04 eV at worst."], "outcome": "The top is a saddle that was converged on DFT's forces, with a negative curvature along its mode. DFT relaxations from its two sides gave the structures before and after it. Those could stop at 0.05 eV/Å, so either may be a shelf and no true minimum.", "top_above_the_reactants_eV": {"covered": {"r²SCAN+rVV10": 1.56, "optB88-vdW": 1.66, "RPBE": 1.78}}, "top_above_the_free_molecule_eV": {"covered": {"r²SCAN+rVV10": -0.51, "optB88-vdW": -0.9, "signs": "differ, but only by RPBE's"}, "clean": {"rev-vdW-DF2": -1.09, "r²SCAN+rVV10": -1.1, "optB88-vdW": -1.04, "RPBE": 0.78}}, "rise_of_the_top_from_the_clean_face_eV": {"r²SCAN+rVV10": 0.59, "optB88-vdW": 0.15, "RPBE": 0.92, "signs": "agree"}, "rates": {"about": "By transition-state theory, at kT/h over the highest in free energy of the top and the two sides, with no tunnelling, diffusion or count of equivalent paths. Where two fragments meet, a constant is per site, and is to be multiplied by both coverages. The adsorbate's atoms vibrate harmonically on a rigid slab, with imaginary modes and those under 50 cm⁻¹ raised to that, which understates the entropy of what is loosely bound. They leave out the layer's own vibrations and the entropy of its arrangements. The products apart have no energy here, so no rise to them is counted.", "°C": [200, 300, 400], "forward": {"rev-vdW-DF2_zero_point_change_to_the_top_eV": -0.13, "rev-vdW-DF2_prefactor_over_the_top_at_300_°C_per_s": "3.2e+12", "log10_rate_constant_per_s": {"rev-vdW-DF2": [-4.3, -1.3, 0.8], "r²SCAN+rVV10": [-2.8, -0.1, 1.9], "optB88-vdW": [-3.8, -0.9, 1.2], "RPBE": [-5.1, -2.0, 0.2], "range": [2.3, 1.9], "range_without_RPBE": [1.5, 1.2, 1.1]}}, "from_the_gas": {"about": "Of an ideal gas that is trapped at every collision, and then either leaves or takes this step, on 15 sites a nm². It assumes a free way to where the path begins, which may be a ready hole in the layer, so the real chance may be orders of magnitude lower.", "collisions_per_site_and_s_at_10_Pa": [5100.0, 4700.0, 4300.0], "log10_chance_per_collision_if_the_way_in_is_free": {"rev-vdW-DF2": [0.0, -0.1, -0.5], "r²SCAN+rVV10": [-0.4, -1.2, -1.8], "optB88-vdW": [0.0, 0.0, 0.0], "RPBE": [-23.7, -20.6, -18.3], "range": [23.7, 20.6, 18.3], "range_without_RPBE": [0.4, 1.2, 1.8]}}}, "in_rev-vdW-DF2": {"apart": {"Co(tmeda)Cl2*": "Co to 1 Co and 2 Si; Cl to 1 Si (×2)"}, "along_the_path": {"before": {"eV_against_the_top_on_the_structures_mesh": -1.19, "parting_C7–H8_Å": 1.11, "bonded": "Co to 1 Co and 1 Si; Cl to 1 Si (×2)"}, "top": {"eV_against_the_top_on_the_structures_mesh": 0.0, "parting_C7–H8_Å": 2.19, "bonded": "Co to 1 Co and 1 Si; H to 1 Si; Cl to 1 Si (×2)"}, "after": {"eV_against_the_top_on_the_structures_mesh": -0.01, "parting_C7–H8_Å": 2.57, "bonded": "Co to 1 Co and 1 Si; H to 1 Si; Cl to 1 Si (×2)"}}, "at_the_top": {"bonds_to_the_slab_Å": {"Co1–Si(s)": [2.32], "Co1–Co(s)": [2.66], "H8–Si(s)": [1.54], "Cl26–Si(s)": [2.23], "Cl27–Si(s)": [2.25]}, "own_bonds_Å": {"C2–N6": 1.46, "N6–C7": 1.33, "N6–C11": 1.47, "C11–C14": 1.53, "Co1–N17": 2.25, "C14–N17": 1.49, "N17–C18": 1.48, "N17–C22": 1.48, "Co1–Cl26": 2.42, "Co1–Cl27": 2.43}, "bader_charge_e": -1.08, "bader_charges_e": {"Co1": 0.45, "C2": 0.34, "N6": -1.11, "C7": 0.48, "C11": 0.31, "C14": 0.3, "N17": -0.93, "C18": 0.3, "C22": 0.3, "Cl26": -0.71, "Cl27": -0.71}, "work_function_eV": {"the_layer_alone": 4.21, "with_it": 2.91}, "moment_of_the_cell_μB": 1.4, "wavenumbers_cm-1": "87i 54 66 71 81 93 97 113 117 124 133 146 159 161 170 202 210 232 246 252 294 333 349 362 400 443 472 483 506 526 586 654 730 760 821 906 969 978 1001 1029 1055 1067 1086 1098 1136 1159 1203 1224 1262 1284 1321 1368 1388 1389 1405 1413 1422 1427 1430 1437 1445 1452 1456 1463 1520 1699 2851 2877 2891 2933 2987 2991 2996 3017 3019 3030 3051 3058 3066 3086 3216", "to_the_nearest_spectators_Å": ["H13–H(l) 2.00", "H12–H(l) 2.04", "Cl26–H(l) 2.73"], "structure_Å": "Co1 0.00 0.00 1.71; C2 -3.60 -2.65 4.88; H3 -4.49 -2.98 5.42; H4 -3.16 -3.50 4.34; H5 -2.86 -2.26 5.60; N6 -3.97 -1.60 3.94; C7 -5.23 -1.41 3.56; H8 -5.07 -2.12 1.50; H9 -6.02 -2.00 4.04; H10 -5.48 -0.58 2.91; C11 -2.89 -0.97 3.18; H12 -3.31 -0.60 2.23; H13 -2.17 -1.75 2.89; C14 -2.17 0.15 3.94; H15 -2.47 0.13 5.01; H16 -2.47 1.13 3.54; N17 -0.69 0.07 3.85; C18 -0.22 -1.11 4.60; H19 -0.57 -2.04 4.14; H20 -0.58 -1.06 5.65; H21 0.87 -1.13 4.61; C22 -0.16 1.26 4.57; H23 0.93 1.21 4.59; H24 -0.47 2.18 4.06; H25 -0.55 1.27 5.61; Cl26 1.67 1.70 2.10; Cl27 1.51 -1.86 2.10; Co(s) 0.59 -0.11 -0.88; Si(s) -1.59 -0.12 0.03; Si(s) -4.91 -2.03 -0.04; Si(s) 1.70 1.80 -0.13; Si(s) 1.69 -2.03 -0.14; H(l) -0.88 -3.13 2.23; H(l) -4.19 1.23 2.34; H(l) 4.12 2.89 2.22"}}, "doubts": ["The barrier to getting through the layer from the gas has no estimate here, and may be what limits this step.", "Some of these results are doubtful; see the notes after them."], "notes_on_the_results": {"doubts": ["Co(tmeda)Cl2*, with the layer, moves an atom of the slab by about 0.98 Å, so it doesn't simply lie on the face as that was cut.", "The top, with the layer, moves an atom of the slab by about 0.95 Å, so it doesn't simply lie on the face as that was cut."]}, "run_times": ["a search for a fragment's layers with the learned potential PET-MAD (224 atoms): 6,232 s on 16 vCPUs (AMD EPYC).", "anneals by molecular dynamics, and relaxations with a learned potential, and not DFT (176 atoms): 115 s on one shared H100.", "relaxations with a learned potential, and not DFT (176 atoms): 1 s on one shared H100.", "rev-vdW-DF2 relaxation of a slab in our DFT code, 4 runs (176 atoms): 101 to 606 s each on 16 vCPUs (AMD EPYC, Intel Xeon).", "rev-vdW-DF2 single point on a slab in our DFT code, with a search for lower electronic states, 3 runs (176 atoms): 54 to 1,195 s each on 16 vCPUs (AMD EPYC, Intel Xeon).", "a search for a fragment's poses with the learned potential PET-MAD (171 atoms): 2,163 s on 16 vCPUs (Intel Xeon).", "a search for a step's saddles with the learned potential PET-MAD, 3 runs (171 to 203 atoms): 2,870 to 5,303 s each on 16 vCPUs (AMD EPYC, Intel Xeon).", "a search for a fragment's poses among spectators with the learned potential PET-MAD (203 atoms): 4,209 s on 16 vCPUs (Intel Xeon).", "rev-vdW-DF2 search for a saddle and its ends in our DFT code, with the learned potential PET-MAD choosing the steps, 4 runs (203 atoms): 3,011 to 12,208 s each on 16 vCPUs (AMD EPYC, Intel Xeon).", "r²SCAN+rVV10 single point on a slab in our DFT code, with a search for lower electronic states (176 atoms): 305 s on 16 vCPUs (AMD EPYC).", "optB88-vdW single point on a slab in our DFT code, with a search for lower electronic states (176 atoms): 122 s on 16 vCPUs (AMD EPYC).", "RPBE single point on a slab in our DFT code, with a search for lower electronic states (176 atoms): 102 s on 16 vCPUs (Intel Xeon).", "rev-vdW-DF2 relaxation of a held top in our DFT code, with the learned potential PET-MAD choosing the steps (203 atoms): 1,224 s on 16 vCPUs (Intel Xeon).", "rev-vdW-DF2 single point on a slab in our DFT code, with a search for lower electronic states (203 atoms): 683 s on 32 vCPUs (AMD EPYC).", "r²SCAN+rVV10 single point on a slab in our DFT code, with a search for lower electronic states (203 atoms): 835 s on 32 vCPUs (AMD EPYC).", "optB88-vdW single point on a slab in our DFT code, with a search for lower electronic states (203 atoms): 371 s on 32 vCPUs (AMD EPYC).", "RPBE single point on a slab in our DFT code, with a search for lower electronic states (203 atoms): 282 s on 32 vCPUs (AMD EPYC).", "rev-vdW-DF2 force constants of an adsorbate by finite differences in our DFT code, 5 runs (203 atoms): 2,107 to 3,983 s each on 16 vCPUs (Intel Xeon)."]}